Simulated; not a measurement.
{"formula": "C8H8BrN3O2S", "space_group": "P-1", "property": "spin–orbit splittings at the band edges", "method": {"name": "r²SCAN with spin–orbit coupling", "program": "dft", "known_error": "In our tests on 11 semiconductors with no atom heavier than tellurium, r²SCAN's split-off energies were typically 5% under the measured ones (in Carrier and Wei, arXiv:cond-mat/0403409), while its gaps are usually too narrow, and its spin splittings have had only one test against measurement (Sakano et al., arXiv:1205.3005)."}, "notes": ["The bands, and so the gap, were made self-consistent with spin–orbit coupling, with no atom moved.", "The crystal has an inversion, which with time reversal keeps every level twofold, so no band's spins are split.", "Coordinates of k are in the reciprocal axes of the conventional cell.", "The remaining notes are on the crystal's structure and ground state.", "In a crystal of molecules, the gap in r²SCAN+rVV10 was typically 35 to 45% narrower than by G₀W₀ in our tests."], "values": {"r²SCAN_gap_without_the_coupling_eV": 3.08, "r²SCAN_gap_with_the_coupling_eV": 3.08, "valence_top_at": "zone-boundary point k = (0.5, −0.5, 0.5)", "conduction_bottom_at": "zone-boundary point k = (0.5, 0, 0)", "valence_spin_splitting_meV": 0, "valence_spin_splitting_coefficient_α_eV_Å": 0, "conduction_spin_splitting_meV": 0, "conduction_spin_splitting_coefficient_α_eV_Å": 0}, "structure": {"cell": {"a": 4.331, "b": 8.576, "c": 14.301, "alpha": 100.82, "beta": 91.37, "gamma": 103.8}, "sites": [["C", "2i", 0.0112, 0.0121, 0.2118], ["C", "2i", 0.0079, 0.8214, 0.7406], ["C", "2i", 0.011, 0.3061, 0.8867], ["C", "2i", 0.1629, 0.755, 0.2005], ["C", "2i", 0.1795, 0.9139, 0.2499], ["C", "2i", 0.1606, 0.0505, 0.8768], ["C", "2i", 0.1682, 0.2067, 0.9253], ["C", "2i", 0.3825, 0.5369, 0.3854], ["H", "2i", 0.0087, 0.3944, 0.4423], ["H", "2i", 0.0189, 0.4291, 0.9242], ["H", "2i", 0.2975, 0.6807, 0.2291], ["H", "2i", 0.2876, 0.9733, 0.9054], ["H", "2i", 0.3162, 0.184, 0.3707], ["H", "2i", 0.2189, 0.3663, 0.6721], ["H", "2i", 0.3924, 0.8855, 0.3645], ["H", "2i", 0.353, 0.5771, 0.7112], ["O", "2i", 0.1898, 0.7497, 0.7717], ["O", "2i", 0.3602, 0.9749, 0.3333], ["N", "2i", 0.1686, 0.3978, 0.3906], ["N", "2i", 0.1913, 0.2494, 0.3394], ["N", "2i", 0.3961, 0.4687, 0.6769], ["S", "2i", 0.3506, 0.7154, 0.4564], ["Br", "2i", 0.3986, 0.2845, 0.0463]], "relaxed_in": "r²SCAN+rVV10", "starting_structure": "a measured one from the Crystallography Open Database"}, "ground_state": {"method": "r²SCAN+rVV10", "program": "dft", "energy_above_hull_meV_per_atom": 258, "magnetic_order": "none"}, "notes_on_the_results": {"notes": ["Without the coupling, neither edge is a threefold level that lies clear of the other bands, so no split-off energy is given.", "The remaining notes are on the crystal's structure and ground state.", "Its volume ends 5% smaller than in the measured structure from which it began. The calculation leaves out thermal and zero-point expansion."]}, "run_times": {"this_property": ["r²SCAN single point, 2 runs (46 atoms): 5 s (24 k-points) and 11 s (96 k-points) on 16 vCPUs (AMD EPYC).", "r²SCAN single point with band energies, 2 runs (46 atoms, 24 k-points): 8 s (bands at 14 k-points) and 16 s (bands at 69 k-points) on 16 vCPUs (AMD EPYC).", "r²SCAN+SOC single point with band energies (46 atoms, 24 k-points, with a search for the band edges over many further k-points): 22 s on 16 vCPUs (AMD EPYC).", "Together these used 17 vCPU-minutes."]}}